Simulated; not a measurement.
{"material": "amorphous Al₄₁Sr₂₃Lu₁₉Hf₁₇ oxynitride with 35% N", "family": "amorphous high-κ oxides", "design": {"base": "Al", "second": "Sr", "second_percent": 23, "third": "Lu", "third_percent": 19, "fourth": "Hf", "fourth_percent": 17, "nitrogen": 35}, "nominal_atomic_percent": {"Al": 18.21, "Hf": 7.55, "Lu": 8.44, "N": 19.45, "O": 36.12, "Sr": 10.22}, "method": "One cell of this glass, which learned potentials quenched from the melt and DFT then relaxed. One cell's values scatter about the glass's. Springs kept the hot anions from pairing. So fast a quench leaves more disorder than a real glass has, and the composition may really crystallise or unmix. VASP then calculated the cells in r²SCAN+rVV10 at one k-point, without spin. A cell counts as relaxed if no force is over 0.15 eV/Å. A learned potential proposes how the ions follow a strain or a field, and directions in which it slides are pinned. That can leave one cell's modulus a fifth too high. The moduli are Voigt's averages, an upper bound. Neighbours are counted within 1.32 times the cation's usual distance to its three nearest anions, and their means are over the cations. The mean bond length averages each kind of bond's median. The formation energy is from the elements' crystals and molecules, whose runs had their own cutoff and k-meshes, with no correction. The electrons' responses are plain r²SCAN's. The spectrum is of independent electrons on a finer mesh, with the empty bands raised by HSE06's shift. Tauc's line is fitted where α is 30,000 to 200,000 per cm, and no gap is given where it ends well below the cells' lowest transitions. The index is at 633 nm, from ε∞ in a finite field, with that spectrum's dispersion.", "check_against_measurements": {"summary": "Against measurements on dense films and bulk glasses of oxides and oxynitrides, this method's mean error, and its root-mean-square error in a change, were: density 1% low and 5% (45 cases); Young's modulus 18% low and 21% (29 cases); index 1% high and 3% (34 cases); dielectric constant κ 3% low and 37% (76 cases); Tauc gap 13% low and 23% (31 cases, and 1 with no value). Over amorphous materials of all sorts, they were 1% high and 2% for 50 bond lengths, and 1% high and 13% for 53 coordination numbers. No formation energy or thermal conductivity was compared.", "properties": {"density": {"bar": "met", "least_change_taken_as_resolved": "12%"}, "Young's modulus": {"bar": "missed, with an error in a change of 21% (23% among films), against a bar of 11% and 64% for predicting no change", "least_change_taken_as_resolved": "26%"}, "refractive index": {"bar": "missed, with an error in a change of 4.1% among films, against a bar of 3.5% and 19% for predicting no change", "least_change_taken_as_resolved": "7%"}, "dielectric constant κ": {"bar": "missed, with an error in a change of 37% (45% among films), against a bar of 15% and 90% for predicting no change", "least_change_taken_as_resolved": "57%"}, "Tauc gap": {"bar": "missed, with an error in a change of 23%, against a bar of 9% and 39% for predicting no change", "least_change_taken_as_resolved": "26%"}, "mean bond length": {"bar": "missed, with an error in a change of 2.7% among films, against a bar of 2% and 22% for predicting no change", "least_change_taken_as_resolved": "4%"}, "mean coordination number": {"bar": "missed, with an error in a change of 13% (15% among films), against a bar of 10% and 69% for predicting no change", "least_change_taken_as_resolved": "17%"}}}, "atoms_in_the_cell": {"Al": 18, "Hf": 8, "Lu": 8, "N": 20, "O": 36, "Sr": 11}, "density_g_per_cm3": 5.987, "youngs_modulus_gpa": 106.425, "mean_coordination": 5.178, "mean_bond_length_angstrom": 2.234, "formation_energy_ev_per_atom": -2.667, "static_dielectric_constant": 13.908, "refractive_index": 2.014, "tauc_gap_ev": 4.223, "bulk_modulus_gpa": 75.642, "shear_modulus_gpa": 42.048, "electronic_dielectric_constant": 3.899, "hse06_gap_between_levels_at_gamma_ev": 3.699, "failures": [], "structure_from_the_learned_potential": {"cubic_cell_side_angstrom": 11.28, "positions_angstrom": {"Al": [[6.43, 0.254, 0.223], [8.972, 10.947, 0.108], [9.018, 4.798, 2.623], [0.517, 8.523, 3.302], [4.327, 8.009, 6.543], [2.441, 6.973, 8.496], [2.71, 1.767, 7.064], [6.003, 5.896, 2.778], [8.452, 4.376, 7.899], [3.466, 3.917, 2.021], [5.695, 1.807, 3.423], [8.015, 6.013, 9.795], [1.818, 7.794, 5.657], [3.939, 1.462, 1.6], [8.429, 8.872, 8.969], [9.374, 2.715, 10.035], [7.381, 4.141, 4.848], [2.339, 10.038, 7.829]], "Hf": [[5.317, 10.465, 8.301], [0.043, 5.745, 5.968], [3.825, 7.808, 2.738], [8.372, 0.47, 8.791], [5.865, 2.351, 7.198], [0.062, 2.728, 1.268], [3.095, 10.163, 0.039], [0.636, 10.897, 1.914]], "Lu": [[0.201, 9.068, 9.849], [1.726, 2.482, 4.11], [5.351, 5.337, 8.708], [3.876, 1.966, 9.84], [7.693, 10.523, 5.784], [0.766, 5.621, 3.013], [6.254, 10.068, 2.877], [0.237, 10.722, 5.706]], "N": [[7.403, 3.548, 6.576], [0.246, 7.432, 4.736], [7.548, 10.175, 1.022], [6.682, 0.466, 7.548], [1.351, 1.284, 5.911], [7.956, 1.24, 10.674], [8.59, 4.303, 9.785], [1.6, 4.012, 1.822], [9.514, 10.229, 9.754], [9.578, 1.923, 8.332], [5.402, 3.141, 8.968], [3.863, 2.443, 3.247], [2.452, 0.499, 1.112], [11.097, 2.844, 10.621], [0.93, 4.385, 4.832], [5.73, 0.991, 1.755], [4.886, 11.095, 10.43], [3.588, 0.217, 7.685], [4.19, 5.58, 2.392], [1.682, 6.442, 6.935]], "O": [[2.188, 9.451, 6.109], [9.549, 3.268, 1.949], [2.221, 2.559, 8.595], [10.204, 6.013, 2.196], [10.555, 9.314, 2.382], [6.36, 5.958, 10.47], [3.432, 8.464, 8.099], [4.183, 9.713, 3.05], [2.104, 10.223, 9.617], [4.022, 2.973, 0.525], [3.751, 8.321, 0.686], [5.448, 9.331, 6.434], [1.096, 9.512, 0.479], [0.27, 1.441, 2.977], [7.656, 9.145, 4.188], [3.485, 7.556, 4.927], [10.118, 4.768, 7.268], [1.233, 10.118, 3.746], [9.52, 0.27, 5.259], [4.06, 2.675, 6.25], [3.373, 5.772, 9.367], [9.006, 4.716, 4.412], [10.318, 0.466, 0.963], [7.05, 2.859, 3.693], [5.93, 7.685, 2.488], [1.77, 7.478, 2.479], [5.009, 6.463, 6.912], [6.268, 5.481, 4.487], [6.134, 0.369, 4.435], [6.701, 9.213, 9.161], [7.464, 5.345, 1.96], [7.592, 5.984, 8.042], [0.487, 10.087, 7.812], [8.558, 9.131, 7.215], [8.811, 7.535, 10.091], [1.1, 7.16, 9.651]], "Sr": [[3.698, 10.992, 4.988], [6.061, 8.211, 11.187], [10.07, 2.57, 5.987], [8.704, 7.963, 2.11], [0.462, 0.938, 9.199], [0.63, 4.499, 9.063], [2.444, 6.3, 0.233], [3.865, 5.003, 5.283], [8.854, 1.118, 2.962], [7.33, 7.266, 6.003], [6.668, 3.608, 0.203]]}}, "structure_relaxed_by_dft": {"cubic_cell_side_angstrom": 11.25, "positions_angstrom": {"Al": [[6.448, 0.257, 0.209], [8.976, 10.923, 0.111], [8.953, 4.8, 2.639], [0.51, 8.531, 3.262], [4.345, 7.999, 6.504], [2.456, 6.93, 8.427], [2.698, 1.744, 7.045], [5.95, 5.9, 2.778], [8.421, 4.483, 7.852], [3.45, 3.918, 2.036], [5.678, 1.809, 3.42], [7.972, 5.964, 9.841], [1.813, 7.806, 5.613], [3.942, 1.498, 1.586], [8.415, 8.797, 9.041], [9.312, 2.655, 9.933], [7.328, 4.164, 4.871], [2.366, 10.015, 7.843]], "Hf": [[5.317, 10.422, 8.304], [0.028, 5.763, 5.924], [3.777, 7.792, 2.666], [8.45, 0.329, 8.687], [5.839, 2.336, 7.198], [11.243, 2.738, 1.267], [3.148, 10.119, 0.137], [0.653, 10.926, 1.929]], "Lu": [[0.274, 9.02, 9.863], [1.721, 2.486, 4.075], [5.375, 5.278, 8.636], [3.846, 1.906, 9.836], [7.609, 10.52, 5.756], [0.76, 5.613, 2.978], [6.233, 10.011, 2.828], [0.205, 10.683, 5.76]], "N": [[7.309, 3.64, 6.624], [0.239, 7.442, 4.692], [7.556, 10.163, 1.041], [6.68, 0.467, 7.56], [1.368, 1.263, 5.863], [7.972, 1.178, 10.576], [8.499, 4.242, 9.7], [1.586, 3.961, 1.84], [9.541, 10.107, 9.815], [9.673, 1.788, 8.282], [5.384, 3.075, 8.973], [3.876, 2.461, 3.241], [2.427, 0.585, 1.074], [11.012, 2.899, 10.593], [0.895, 4.372, 4.817], [5.753, 1.054, 1.721], [4.894, 11.036, 10.429], [3.601, 0.214, 7.656], [4.142, 5.596, 2.389], [1.711, 6.42, 6.854]], "O": [[2.141, 9.448, 6.123], [9.446, 3.252, 1.983], [2.182, 2.509, 8.581], [10.152, 5.981, 2.162], [10.512, 9.357, 2.374], [6.294, 5.889, 10.457], [3.438, 8.424, 8.04], [4.089, 9.767, 2.741], [2.219, 10.138, 9.644], [4.015, 3.021, 0.526], [3.746, 8.189, 0.598], [5.48, 9.312, 6.403], [1.146, 9.505, 0.537], [0.215, 1.448, 2.99], [7.642, 9.105, 4.178], [3.496, 7.645, 4.871], [10.089, 4.778, 7.231], [1.261, 10.098, 3.74], [9.452, 0.293, 5.245], [4.036, 2.705, 6.268], [3.376, 5.694, 9.255], [8.935, 4.789, 4.432], [10.331, 0.527, 0.915], [7.037, 2.832, 3.772], [5.888, 7.692, 2.501], [1.748, 7.476, 2.432], [5.025, 6.455, 6.854], [6.205, 5.483, 4.477], [6.067, 0.343, 4.409], [6.683, 9.156, 9.155], [7.406, 5.347, 1.959], [7.634, 6.11, 8.065], [0.524, 10.093, 7.878], [8.562, 9.302, 7.32], [8.704, 7.492, 10.237], [1.122, 7.095, 9.598]], "Sr": [[3.618, 10.896, 4.885], [6.066, 8.145, 11.17], [10.084, 2.56, 5.964], [8.697, 7.953, 2.061], [0.52, 0.897, 9.402], [0.658, 4.447, 8.986], [2.5, 6.179, 0.168], [3.809, 5.005, 5.283], [8.797, 1.077, 2.956], [7.308, 7.261, 5.96], [6.647, 3.55, 0.209]]}}, "run_times": ["melt and quench on the learned potential PET-MAD-S 1.6 (with VASP's single points, to correct its pressure), 6 runs (97 to 104 atoms): 8,535 to 11,217 s each on 4 vCPUs (AMD EPYC).", "r²SCAN+rVV10 relaxation in VASP, 6 runs (97 to 104 atoms): 1,278 to 5,784 s each on 16 vCPUs (AMD EPYC, Intel Xeon).", "r²SCAN response to a field in VASP, 4 runs (99 to 104 atoms): 1,609 to 2,867 s each on 16 vCPUs (AMD EPYC, Intel Xeon).", "r²SCAN+rVV10 force constants in VASP, 4 runs (99 to 104 atoms): 974 to 1,330 s each on 16 vCPUs (AMD EPYC).", "r²SCAN+rVV10 elastic constants in VASP, 6 runs (97 to 104 atoms): 1,263 to 3,114 s each on 16 vCPUs (AMD EPYC, Intel Xeon).", "HSE06 levels in VASP, 4 runs (99 to 104 atoms): 453 to 728 s each on 16 vCPUs (AMD EPYC).", "r²SCAN optical spectrum in VASP, 4 runs (99 to 104 atoms): 975 to 1,213 s each on 16 vCPUs (AMD EPYC, Intel Xeon)."]}